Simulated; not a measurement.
{"formula": "Na3Cd2SbO6", "space_group": "C2/m", "property": "effective masses", "method": {"name": "r²SCAN without spin–orbit coupling or phonons, as the bare bands' conductivity masses, averaged over each edge's carriers at 300 K", "program": "The DFT code and BoltzTraP2 26.3.1", "known_error": "We have no test on bands as narrow as its holes', whose masses depend strongly on the functional, and whose real carriers often hop as small polarons, while in our tests the electrons' masses of 12 semiconductors were 8% off HSE06's."}, "notes": ["A carrier's mass is the harmonic mean over directions.", "The distance to the next band is the least at one k-point, among the states within 0.1 eV of the edge.", "Coordinates of k are in the reciprocal axes of the conventional cell.", "The remaining notes are on the crystal's structure and ground state.", "The gap of an oxide of Zn, Cd, In or tetravalent Sn in r²SCAN is often half the real one."], "structure": {"cell": {"a": 5.693, "b": 9.811, "c": 5.739, "beta": 109.93}, "sites": [["Na", "2a", 0, 0, 0], ["Na", "4g", 0, 0.3312, 0], ["Cd", "4h", 0, 0.1667, 0.5], ["Sb", "2d", 0, 0.5, 0.5], ["O", "4i", 0.2793, 0, 0.7095], ["O", "8j", 0.2183, 0.3532, 0.7171]], "relaxed_in": "r²SCAN", "starting_structure": "a calculated one, made by putting other elements into a structure from the Materials Project or the Crystallography Open Database and relaxing it with the learned potential PET-OMat"}, "values": {"electron_mass_mₑ": 0.32, "electron_masses_by_direction_mₑ": {"at 2° from the normal to the ab plane": 0.37, "across that direction": 0.3}, "electron_density_of_states_mass_mₑ": 0.32, "effective_density_of_conduction_states_at_300_K_per_cm3": 4.5e+18, "conduction_bottom_at": "Γ", "distance_to_the_next_conduction_band_eV": 3.89, "hole_mass_mₑ": 4.7, "hole_masses_by_direction_mₑ": {"along a": 3.4, "along b": 3.9, "normal to the ab plane": 12}, "hole_density_of_states_mass_mₑ": 9.4, "effective_density_of_valence_states_at_300_K_per_cm3": 7.3e+20, "valence_top_at": "near k = (0.3, 0, 0.39)", "distance_to_the_next_valence_band_eV": 0.01}, "ground_state": {"method": "r²SCAN", "program": "dft", "energy_above_hull_meV_per_atom": 0, "magnetic_order": "none"}, "run_times": {"this_property": ["r²SCAN single point with band energies, 2 runs (12 atoms, 63 k-points): 7 s (bands at 1 k-point) and 21 s (bands at 107 k-points) on 4 vCPUs.", "r²SCAN single point with band energies, 4 runs (12 atoms, 63 k-points): from 11 s (bands at 298 k-points) to 15 s (bands at 320 k-points) on 16 vCPUs (AMD EPYC), summing to 53 s.", "BoltzTraP2, band interpolation and Boltzmann transport (12 atoms, 4 bands, 631 irreducible k-points): 10 s on 4 vCPUs (Intel Xeon).", "Together these used 17 vCPU-minutes."]}}